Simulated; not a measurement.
{"formula": "ScTiSbO6", "space_group": "P-31c", "property": "electronic permittivity and Born charges", "method": {"name": "HSE06 perturbation theory, with the ions held, on the structure from r²SCAN", "program": "dft", "known_error": "In our tests of HSE06 on 19 crystals without moments, the electronic permittivity was typically 2% from the measured one, and at worst 35% too low."}, "notes": ["The indices and the reflectance, at normal incidence, hold well below the gap and above the vibrations, and the polarisability is by Clausius and Mossotti's relation. A single permittivity is a mean over directions, and the single index and the reflectance follow from the mean electronic permittivity. The principal indices are listed lowest first, and the birefringence is their spread.", "Tensors have x along a and y in the plane of a and b, and a Born tensor is that of the atom at its site's listed position, with a row for each direction of the field.", "The structure's stability wasn't tested in HSE06.", "The values leave out spin–orbit coupling.", "The remaining notes are on the crystal's structure and ground state.", "In a wide-gap oxide of Ti, V, Nb, Ta, Mo or W, the gap in r²SCAN is typically 0 to 15% below the measured edge of absorption, by our tests."], "values": {"electronic_permittivity": 4.37, "refractive_index": 2.09, "principal_refractive_indices": [1.96, 2.153, 2.153], "birefringence": 0.193, "reflectance_below_the_gap": 0.125, "electronic_polarisability_Å3_per_formula_unit": 13.0, "electronic_permittivity_tensor": [[4.64, 0, 0], [0, 4.64, 0], [0, 0, 3.84]], "born_charges_e": [{"site": "Sc", "mean": 4.41, "tensor": [[4.17, 0.2, 0], [-0.2, 4.17, 0], [0, 0, 4.89]]}, {"site": "Ti", "mean": 5.39, "tensor": [[6.07, 0, 0], [0, 6.07, 0], [0, 0, 4.04]]}, {"site": "Sb", "mean": 4.76, "tensor": [[5.43, 0, 0], [0, 5.43, 0], [0, 0, 3.41]]}, {"site": "O", "mean": -2.43, "tensor": [[-2.51, -0.4, 0.13], [-0.43, -2.71, -0.92], [0.25, -1.01, -2.06]]}]}, "structure": {"cell": {"a": 5.103, "c": 9.12}, "sites": [["Sc", "2b", 0, 0, 0], ["Ti", "2c", "1/3", "2/3", 0.25], ["Sb", "2d", "2/3", "1/3", 0.25], ["O", "12i", 0.0025, 0.3497, 0.1334]], "relaxed_in": "r²SCAN", "starting_structure": "a calculated one from the Alexandria database"}, "ground_state": {"method": "r²SCAN", "program": "dft", "energy_above_hull_meV_per_atom": 58, "magnetic_order": "none"}, "run_times": {"this_property": ["HSE06 single point (18 atoms, 18 k-points): 10 s on 16 vCPUs (Intel Xeon).", "HSE06 DFPT permittivity and Born charges with their ground state (18 atoms, 18 k-points, further k-points of its own for the field's response): 49 s on 16 vCPUs (Intel Xeon).", "Together these used 16 vCPU-minutes."]}}